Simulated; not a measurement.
{"formula": "BaGeO3", "space_group": "P2_12_12_1", "property": "barrier to an ion's migration", "of": {"ion": "Ba", "charge": 2, "mechanism": "vacancy", "path": "the easiest"}, "method": {"name": "r²SCAN in a supercell, on paths from nudged elastic bands in the learned potential PET-MAD", "program": "The DFT code, with UPET 0.3.1 and ASE 3.30 for the paths", "known_error": "For doubly charged ions in crystals without moments we have compared only four barriers with measurements, which plain r²SCAN missed by 0.1 to 0.3 eV, three of them too low."}, "notes": ["The barrier is the least energy, above the lowest form of one isolated vacancy, at which the hops that were found join into an endless path. The energy to make the vacancy, its binding to other defects, and zero-point motion are left out.", "The supercell has 80 atoms and repeats every 10.9 Å, with the crystal's lattice held. The vacancy is made by removing Ba²⁺, against a uniform background charge, so no polaron goes with it.", "The potential's own figures and the size corrections come from structures that the learned potential PET-MAD relaxed and DFT didn't. The potential was trained on r²SCAN, and has no notion of charge.", "Each energy has its own size correction, for the strain between the defect and its periodic copies, which the potential finds in a cell of 320 atoms. By a sum over point charges, the charge's interaction with its copies makes the barrier too high by about 0.6 eV divided by the static permittivity, which wasn't calculated.", "The search follows a limited number of forms and hops, and can miss a lower path.", "Fixed settings of the search for hops, unless a run says otherwise: BFGS relaxes the defect's forms to 0.015 eV/Å or for 150 steps, whichever comes first. Each hop is first relaxed halfway along, in up to 5 of the roomiest ways past the atoms in between. Only hops that may bear on a barrier, and a few more, get a band, by one of those ways. Another way gets one only if its middle lies below that band's top, so a lower way can be missed. A band starts with 5 to 9 images between its ends, and has springs of 1 eV/Å² and the improved tangent. FIRE moves it to 0.3 eV/Å or for 25 steps, and then, with its top image climbing and looser limits for the others, to 0.04 eV/Å or for 80 steps. A band that passes a resting place is split there. A top image that hasn't settled is then moved on its own, by BFGS. A hop is given up if its ends relax to other places, if over 0.12 eV/Å is left on its top image, or if an atom jumps over 2.2 Å between images. In a larger cell BFGS relaxes each form and saddle to 0.01 eV/Å or for 110 steps, with a saddle kept from moving along its band. Any band still running 120 minutes into the search is stopped, and so is any relaxation at 180 minutes.", "Fixed settings of DFT's correction of a hop: it takes up to 10 quasi-Newton steps, which start from the potential's force constants and move no atom over 0.2 Å. They end once the next is predicted to change the energy by under 0.02 eV, or 0.06 after the last that is allowed, and that change is added. A saddle whose first forces reach 0.15 eV/Å (rms) is also tested by a step off it, if any step is left.", "The remaining notes are on the crystal's structure and ground state.", "A real form can lie above another if it is made at high pressure or temperature. DFT can also misrank two forms, as r²SCAN puts rutile above anatase, and hcp Co above bcc.", "The gap in r²SCAN is typically 20 to 30% too narrow, by our tests."], "structure": {"cell": {"a": 4.625, "b": 5.735, "c": 12.875}, "sites": [["Ba", "4a", 0.2237, 0.1828, 0.3606], ["Ge", "4a", 0.1742, 0.8074, 0.5762], ["O", "4a", 0.2099, 0.2865, 0.9492], ["O", "4a", 0.2368, 0.1026, 0.5884], ["O", "4a", 0.2443, 0.6156, 0.6757]], "relaxed_in": "r²SCAN", "starting_structure": "a calculated one from the Materials Project"}, "values": {"barrier_eV": 1.01, "path_crosses_the_crystal": "along b", "hops_calculated_in_DFT": [{"between": "two Ba sites", "length_Å": 4.54, "saddle_above_the_lowest_form_eV": 1.01}], "neighbours_of_the_moving_ion": {"at_the_limiting_saddle": "4 O at 2.50 to 2.92 Å and 3 Ge at 3.33 to 3.81 Å", "nearest_other_atom_there": "O at 3.41 Å", "nearest_O_there_had_they_not_moved": "1.92 to 3.07 Å", "nearest_O_when_it_is_on_its_lattice_site": "7 at 2.65 to 2.99 Å"}, "size_correction_in_the_barrier_eV": 0.08, "by_the_learned_potential_alone": {"barrier_eV": 1.11, "energies_along_the_limiting_hop_without_size_correction_eV": [0.0, 0.1, 0.37, 0.84, 1.03, 0.97, 0.84, 0.6, 0.33, 0.14, 0.0], "limiting_hop_bows_by_Å": 0.6}}, "ground_state": {"method": "r²SCAN", "program": "dft", "energy_above_hull_meV_per_atom": 15, "magnetic_order": "none"}, "notes_on_the_results": {"notes": ["On the potential's vacancy and saddle, r²SCAN found forces of 0.08 eV/Å (rms). Relaxing them in r²SCAN moved atoms by up to 0.06 Å. That took 1 step for the vacancy and 1 step for the saddle.", "Of 5 candidate hops, the potential has a finished band for 4. With no correction for the cell's size, it has the limiting hop's top at 1.03 eV. The lowest hops that this calculation left to the potential are one of 4.34 Å, with its top at 1.42 eV; one of 4.62 Å along a, at 1.68 eV; one of 4.78 Å, at 1.84 eV. Those with no finished band include one of 5.73 Å along b, whose roughly relaxed middle lies at 2.83 eV.", "Joining hops into one network in all three directions takes 1.45 eV, by a calculation that rests partly on structures which only the potential relaxed.", "In the supercell the potential has 1.03 eV for the saddle that limits its own easiest path, and on the same structures, with no atom moved, a second potential, PET-OMat, has 0.93 eV.", "The remaining notes are on the crystal's structure and ground state.", "The crystal lies 15 meV per atom above another structure of this formula, one from OQMD in space group C2/c."]}, "run_times": {"this_property": ["The learned potential PET-MAD, relaxations and nudged elastic bands for a vacancy's hops, then single points of the smaller cell in PET-OMat (79 atoms, at least 4 paths, minima and saddles relaxed again with 319 atoms): 9.7 min on 16 vCPUs (AMD EPYC).", "The learned potential PET-MAD, finite-difference Hessian to precondition DFT's steps, 2 runs (79 atoms): 84 to 87 s each on 4 vCPUs (AMD EPYC).", "r²SCAN single point, 4 runs (79 atoms, 1 k-point, charged cell): 24 to 31 s each on 4 vCPUs (AMD EPYC), summing to 1.9 min.", "Together these used 2.9 vCPU-hours."]}}